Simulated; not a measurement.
{"formula": "Cs3In2PuBr9", "space_group": "C2/m", "property": "electric field gradients and quadrupole couplings", "method": {"name": "r²SCAN+U (U = 1 eV on Pu)", "program": "dft", "known_error": "In our tests on 74 crystals, none a known magnet or with a U, 83 quadrupole couplings lay typically 10% from the measured ones, but small ones can be far off, and in four salts with nearly degenerate d orbitals Fe's Mössbauer splittings were mostly 1.6 to 3 times too large."}, "notes": ["The gradients are for atoms at rest. Vzz is the tensor's principal value of largest size. A coupling is the size of eQVzz/h, for the isotope's tabulated quadrupole moment Q (Stone, IAEA, INDC(NDS)-0833, 2021). A site's number counts its element's sites in the structure's order.", "Spin–orbit coupling is left out, which can move the gradients at and beside In and Pu. In our tests it moved some heavy elements' by next to nothing, and Bi's in Bi₂Se₃ by over half.", "The gradients are those of the magnetic state, whose order, uneven filling of the orbitals or slight distortion can give a site a gradient or an asymmetry that the structure's symmetry forbids. Where it makes a site's atoms differ, the largest is given. An NQR line leaves out the hyperfine field of that order, which would split it.", "The remaining notes are on the crystal's structure and ground state.", "The ground state's moments on plutonium are the spins alone, without the orbital moments that spin–orbit coupling brings. The real moments on plutonium, and their order, may be quite different, and in many such metals they vanish.", "r²SCAN+U can choose the wrong magnetic order, or give one to a crystal that really has none."], "caution": "Some of these results are doubtful; see the notes after them.", "values": {"sites": {"Cs1": {"Vzz_1e21_V_per_m2": -5.86, "asymmetry": 0.35, "isotope": "133Cs", "quadrupole_coupling_size_MHz": 0.486, "highest_NQR_line_MHz": 0.103}, "Cs2": {"Vzz_1e21_V_per_m2": 1.1, "asymmetry": 0.63, "isotope": "133Cs", "quadrupole_coupling_size_MHz": 0.091, "highest_NQR_line_MHz": 0.019}, "In": {"Vzz_1e21_V_per_m2": 0.91, "asymmetry": 0.22, "isotope": "115In", "quadrupole_coupling_size_MHz": 17.0, "highest_NQR_line_MHz": 2.82}, "Pu": {"Vzz_1e21_V_per_m2": null}, "Br1": {"Vzz_1e21_V_per_m2": 25.0, "asymmetry": 0.01, "Vzz_axis": "towards a neighbouring In", "isotope": "79Br", "quadrupole_coupling_size_MHz": 187, "highest_NQR_line_MHz": 93.4}, "Br2": {"Vzz_1e21_V_per_m2": 26.0, "asymmetry": 0.07, "Vzz_axis": "towards a neighbouring In", "isotope": "79Br", "quadrupole_coupling_size_MHz": 194, "highest_NQR_line_MHz": 97.0}, "Br3": {"Vzz_1e21_V_per_m2": 10.2, "asymmetry": 0.11, "Vzz_axis": "towards a neighbouring In", "isotope": "79Br", "quadrupole_coupling_size_MHz": 76.2, "highest_NQR_line_MHz": 38.1}, "Br4": {"Vzz_1e21_V_per_m2": 12.1, "asymmetry": 0.05, "Vzz_axis": "along its bonds to In and Pu", "isotope": "79Br", "quadrupole_coupling_size_MHz": 90.3, "highest_NQR_line_MHz": 45.2}}}, "structure": {"cell": {"a": 14.16, "b": 8.142, "c": 10.409, "beta": 90.07}, "sites": [["Cs", "2a", 0, 0, 0], ["Cs", "4i", 0.3396, 0, 0.3148], ["In", "4i", 0.3314, 0, 0.843], ["Pu", "2c", 0, 0, 0.5], ["Br", "2b", 0, 0.5, 0], ["Br", "4e", 0.25, 0.25, 0], ["Br", "4i", 0.1366, 0, 0.705], ["Br", "8j", 0.1081, 0.2487, 0.3711]], "relaxed_in": "r²SCAN+U (U = 1 eV on Pu)", "starting_structure": "a calculated one from the Alexandria database"}, "ground_state": {"method": "r²SCAN+U", "program": "dft", "energy_above_hull_meV_per_atom": 52, "magnetic_order": "antiferromagnetic", "kind_of_order_is_decided_in_this_method": false}, "notes_on_the_results": {"notes": ["In 10²¹ V/m², Vzz comes out as +3.54 (asymmetry 0.46) at Pu. That isn't given as a value, since the f shell may be partly filled, and this calculation can't be relied on for which of its orbitals are filled.", "By Löwdin's projections, Br1's p orbital along the axis of Vzz holds 1.62 electrons, and the two across it 1.88 each on average; Br2's p orbital along the axis of Vzz holds 1.61 electrons, and the two across it 1.88 each on average; Br4's p orbital along the axis of Vzz holds 1.70 electrons, and the two across it 1.84 each on average. These counts move charge from anions to cations, so they compare only between sites with like neighbours, and to about 0.03 electron. In our tests such counts followed large changes of a gradient, but not always those of about 10%.", "At Cs1, Cs2 and In, a coarser mesh of k-points may change the gradient by up to a quarter, or by 0.04 × 10²¹ V/m² where it is small.", "The remaining notes are on the crystal's structure and ground state.", "The crystal's relaxation began in space group P-3m1 with 15 atoms in the primitive cell, and didn't keep that symmetry.", "The magnetic order is undecided, since the lowest states are too close to rank with confidence.", "The electrons with a U may settle in several states, and this is the lowest that a search found in this cell. An order of f orbitals can distort a crystal far more here than it really does.", "The crystal comes out as a metal with its U, which suits insulators: a U favours moments, and an order of charges or orbitals that would open a gap can be missed."]}, "run_times": {"this_property": ["r²SCAN+U single point with electric field gradients, 2 runs (30 atoms, spin-polarised): 1.7 min (45 k-points) and 2.7 min (96 k-points) on 16 vCPUs (Intel Xeon).", "r²SCAN+U single point (30 atoms, 72 k-points, spin-polarised): 1.9 min on 16 vCPUs (Intel Xeon).", "Together these used 1.7 vCPU-hours."]}}